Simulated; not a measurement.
{"formula": "Ni2IrInB", "space_group": "P4/mmm", "property": "Bader charges", "method": {"name": "r²SCAN, with Bader's analysis of the density", "program": "our DFT code", "known_error": "In our tests on over 100 crystals, our DFT code's and VASP's mean charges of an element differed by 0.01 e in the median, and by about 0.3 e at most, in perchlorates, where our DFT code's match a calculation with all the electrons."}, "notes": ["A Bader charge is not an oxidation state: in a salt it's usually smaller, and in an alloy it also counts how the atoms share the space.", "Our own script averages the atoms' charges, and gives any maximum of the density on a bond between two like atoms of a non-metal or metalloid to those atoms.", "Electrons between the atoms, as in an electride, count as an atom's unless the density has a maximum there.", "The values leave out spin–orbit coupling."], "caution": "The crystal's structure or ground state is in some doubt; see the notes after the results.", "structure": {"cell": {"a": 3.95, "c": 4.05}, "sites": [["Ni", "2e", 0, 0.5, 0.5], ["Ir", "1a", 0, 0, 0], ["In", "1c", 0.5, 0.5, 0], ["B", "1b", 0, 0, 0.5]], "relaxed_in": "r²SCAN", "starting_structure": "a calculated one from the Alexandria database"}, "values": {"mean_charges_e": {"Ni": 0.07, "Ir": -0.76, "In": 0.81, "B": -0.19}, "mean_basin_volumes_Å3": {"Ni": 11.6, "Ir": 18.3, "In": 15.0, "B": 6.7}}, "ground_state": {"method": "r²SCAN", "program": "our DFT code", "energy_above_hull_meV_per_atom": 64, "magnetic_order": "antiferromagnetic", "kind_of_order_is_decided_in_this_method": false}, "notes_on_the_results": {"notes": ["The remaining notes are on the crystal's structure and ground state.", "The magnetic order is undecided, since the lowest states are too close to rank with confidence. Only some starts reach its moments, and DFT often gives such a metal moments that the real one lacks, so this one's may not be real."]}, "run_times": {"this_property": ["Our DFT code, r²SCAN single point with Bader charges (5 atoms, 1,296 k-points, spin-polarised): 65 s on 4 vCPUs (AMD EPYC)."]}}